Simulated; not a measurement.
{"formula": "La5Zn4In", "space_group": "P4/mmm", "property": "magnetic ground state among collinear orders", "method": {"name": "r²SCAN", "program": "dft", "known_error": "On metals with no moment on V to Ni or in an f shell in our tests, it told rightly whether a magnet has a net moment or is an antiferromagnet in 4 of 7, gave moments to 7 of 18 that have no magnetic order, and made weak magnets' moments several times too large. Its competing phases and elements may have used any of our builds. Put on one zero, their energies agreed within 0.13 meV per atom in nine of ten, but about one magnetic run in fifty ended in another state."}, "notes": ["The moments are spins alone, and a site's is that within a sphere whose radius is about 0.4 of its atom's shortest bond.", "A label such as La1 counts that element's sites, in the structure's order.", "The polarisation is averaged over about 0.1 eV."], "caution": "Some of these results are doubtful; see the notes after them.", "structure": {"cell": {"a": 3.766, "c": 19.271}, "sites": [["La", "1a", 0, 0, 0], ["La", "2g", 0, 0, 0.1945], ["La", "2g", 0, 0, 0.3872], ["Zn", "2h", 0.5, 0.5, 0.0976], ["Zn", "2h", 0.5, 0.5, 0.2901], ["In", "1d", 0.5, 0.5, 0.5]], "relaxed_in": "r²SCAN", "starting_structure": "a calculated one from the Alexandria database"}, "values": {"magnetic_order": "ferromagnetic", "kind_of_order_is_decided_in_this_method": false, "net_moment_μB_per_formula_unit": 0.34, "magnetisation_T": 0.015, "site_moments_μB": {"La1": 0.08, "La2": -0.05, "La3": 0.09}, "spin_polarisation_at_fermi_level_percent": 0, "list_of_orders": [{"order": "parallel spins", "energy_meV_per_magnetic_atom": -1.3}, {"order": "weak moments", "energy_meV_per_magnetic_atom": -1.3}, {"order": "no moments", "energy_meV_per_magnetic_atom": 0}]}, "ground_state": {"method": "r²SCAN", "program": "dft", "energy_above_hull_meV_per_atom": 12}, "notes_on_the_results": {"notes": ["By their coarse meshes of k-points, the list's energies can be several meV off.", "The magnetic order is undecided, since the lowest states are too close to rank with confidence. One of them has no moments, and the values are for another. DFT often gives a metal weak moments that the real one lacks, so this one's may not be real.", "No state is clearly lower than this one, of those found from nine collinear starts. The list's distances and energies, per La, are from rougher runs with fewer k-points, on the structure relaxed from parallel spins. With the full k-points, and relaxed only where that promised a gain, the best other state, which has no moments, lies 1.5 meV per La higher. One rougher run, whose opposed spins are slight within the atomic spheres, ended level with parallel spins, and isn't counted among the other states."]}}